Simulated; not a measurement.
{"formula": "Cu2ZnInS4", "space_group": "I-42m", "property": "optical response and colour of a metal", "method": {"name": "r²SCAN", "program": "dft", "known_error": "In our tests on 21 metals, its reflectance near 633 nm missed the measured one by 4 percentage points in the median, but by 19 to 28 in copper, TiN and AuAl₂, and in an earlier test by 38 in VN."}, "notes": ["The spectrum is that of independent particles, without local fields or spin–orbit coupling. The free electrons' damping isn't calculated, but taken as 0.1 eV. The transitions between bands are smeared by 0.1 eV, and their lifetimes, which would smooth peaks and dips, are left out.", "A reflectance is a flat surface's at normal incidence, and the colour is that of its mirror reflection in daylight. They and ε are means over polarisations. The film is free-standing and has that mean ε, and the sunlight is AM1.5G. The sphere is far smaller than the wavelength, and a value for a range is a mean over photon energy.", "r²SCAN puts the filled d bands of Cu too high, so any transitions from them begin too low, in a true metal by some tenths of an eV.", "The lowest plasmon is taken as the first energy at which ε₁ rises through zero with an ε₂ under 2, or under 5 if that zero is sharp. The strongest peak of energy loss can lie far higher."], "values": {"unscreened_plasma_energy_of_free_electrons_eV": 2.75, "least_unscreened_plasma_energy_over_polarisations_eV": 2.49, "polarisation_of_plasmon_and_onset": "across c", "lowest_plasmon_eV": 1.38, "interband_onset_eV": null, "width_of_clear_window_above_plasmon_eV": 0.43, "reflectance_percent": {"450 nm": 20, "550 nm": 13, "633 nm": 10, "650 nm": 11}, "permittivity_at_633_nm": {"ε1": 3.5, "ε2": 0.95}, "interband_ε2": {"0.5 eV": 16, "0.75 eV": 4.8, "1 eV": 1.6, "1.25 eV": 0.26, "1.5 eV": 0.18, "2 eV": 0.71, "3 eV": 2.1, "5 eV": 6.3}, "colour_CIELAB": {"L*": 43, "a*": -1, "b*": -14, "C*": 14}, "sunlight_absorbed_by_an_opaque_piece_percent": 70, "daylight_through_a_10_nm_film_percent": 92, "width_of_hyperbolic_range_eV": 0.03, "absorption_of_a_small_sphere_in_water_um2_per_um3": {"400 to 700 nm": 3.1, "700 to 1350 nm": 19}, "mean_interband_ε2_from_800_to_2500_nm": 3.3}, "structure": {"cell": {"a": 5.393, "c": 10.884}, "sites": [["Cu", "4d", 0, 0.5, 0.25], ["Zn", "2a", 0, 0, 0], ["In", "2b", 0, 0, 0.5], ["S", "8i", 0.2381, 0.2381, 0.1339]], "relaxed_in": "r²SCAN", "starting_structure": "a calculated one from the Alexandria database"}, "ground_state": {"method": "r²SCAN", "program": "dft", "energy_above_hull_meV_per_atom": 19, "magnetic_order": "none"}, "notes_on_the_results": {"notes": ["The free electrons' plasma energy is 2.75 eV (2.9 across c and 2.5 along c). The plasmon is given for light polarised across c, where the crystal conducts best. With the transitions between bands, the lowest plasmon lies at 1.38 eV, where that polarisation's ε₁ rises through zero and ε₂, with the free electrons' part, is 0.47. By axis, the lowest plasmons are: 1.38 eV across c and 1.26 eV along c.", "Up to 8 eV, the mean ε₂ of the transitions between bands has local peaks of 0.93 at 1.9 eV, 10 at 5.4 eV and 8.6 at 7.1 eV. For light polarised across c, the ε₂ of the transitions between bands is already over 1 at 0.3 eV, the lowest energy that is looked at, so no onset is given. But it falls under 1 higher up. Counting only energies below 5 eV, it stays there longest from 1.04 eV, and that stretch ends at 1.81 eV. It stays under 1 from the plasmon up to 1.81 eV, which is a clear window of 0.43 eV.", "At 633 nm, depending on the polarisation, it reflects 9% across c and 13% along c, a contrast of 3 points by the unrounded values.", "Between 0.5 and 5 eV, a small sphere of it in water absorbs with its most prominent peak at 1.15 eV, where its cross-section for each volume is 92 μm² per μm³ and ε is −3.4 + 0.99i for the polarisation that absorbs most. The sphere's plasmon needs ε₁ near −3.5 and a small ε₂.", "From 1.27 eV to 1.38 eV, ε₁ is negative for one polarisation and positive for another. But to count as hyperbolic it has to be larger in size than ε₂ in both, and no such range is 0.05 eV wide. Within that stretch it comes nearest at 1.32 eV, where ε is −0.77 + 0.57i across c and 0.69 + 0.43i along c."]}, "run_times": {"this_property": ["r²SCAN single point with independent-particle optics (8 atoms, 392 k-points, 196-point k-mesh for the optics, 90 bands, k·p interpolation between the k-points): 47 s on 4 vCPUs (AMD EPYC)."]}}